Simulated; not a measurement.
{"formula": "Cr2S2BrCl", "space_group": "Pmm2", "property": "relaxed structure and formation energy", "method": {"name": "r²SCAN+rVV10", "program": "dft", "known_error": "On layered crystals in our tests, it missed measured formation enthalpies by 0.08 eV per atom and volumes by 1.9% on average. Its competing phases and elements may have used any of our builds. Put on one zero, their energies agreed within 0.13 meV per atom in nine of ten, but about one magnetic run in fifty ended in another state."}, "notes": ["A learned potential took the relaxation's first steps, and DFT finished it. No distortion of lower symmetry was looked for, except any that an order of spins or orbitals brings, so the crystal may be unstable against one.", "The hull is built from a list of measured and predicted phases of these elements, in the same method. Most of those were relaxed by a learned potential and then loosely by DFT, which in a few left the potential's cell as it was.", "In our tests the cohesive energies of 22 transition metals missed by 0.4 eV per atom on average, and a compound carries its elements' errors in proportion.", "A label such as Cr1 counts that element's sites, in the structure's order.", "Our list of phases has no other structure of this formula, so none was compared.", "Without a U, the gap in r²SCAN+rVV10 of a compound with moments on an open d shell can be several times too narrow.", "r²SCAN+rVV10 can choose the wrong magnetic order, or give one to a crystal that really has none."], "caution": "Some of these results are doubtful; see the notes after them.", "values": {"formation_energy_eV_per_atom": -1.182, "energy_above_hull_meV_per_atom": 2, "cohesive_energy_eV_per_atom": 3.92, "band_gap_eV": 0.94, "gap_is_direct": true, "least_direct_gap_eV": 0.94, "density_g_per_cm3": 3.72, "volume_Å3_per_atom": 21.06, "magnetic_order": "ferromagnetic", "kind_of_order_is_decided_in_this_method": false, "net_moment_μB_per_formula_unit": 6.0, "dimensions_of_bonding": 2, "is_polar": true, "nearest_neighbours_Å": {"Cr–Cl": 2.37, "Cr–S": 2.38, "Cr–Br": 2.49}, "neighbours": {"Cr1": "2 Cl at 2.37 Å and 4 S (2 at 2.39 and 2 at 2.41 Å) [CrCl₂S₄ octahedron, angles 83 to 96°]", "Cr2": "4 S (2 at 2.38 and 2 at 2.41 Å) and 2 Br at 2.49 Å [CrS₄Br₂ octahedron, angles 84 to 97°]", "S1": "4 Cr (2 at 2.38 and 2 at 2.41 Å)", "S2": "4 Cr (2 at 2.39 and 2 at 2.41 Å)", "Br": "2 Cr at 2.49 Å (88° apart)", "Cl": "2 Cr at 2.37 Å (94° apart)"}, "shortest_distances_of_other_pairs_Å": {"Cr–Cr": 3.48}, "lowest_mixture_of_other_formulas": [{"formula": "CrSBr", "space_group": "Pmmn", "share_of_atoms": 0.5, "formation_energy_eV_per_atom": -1.07, "structure_is_from": "the Materials Project"}, {"formula": "Cr2S3", "space_group": "R-3", "share_of_atoms": 0.278, "formation_energy_eV_per_atom": -1.059, "structure_is_from": "the Materials Project"}, {"formula": "CrCl3", "space_group": "R-3", "share_of_atoms": 0.222, "formation_energy_eV_per_atom": -1.594, "structure_is_from": "the Materials Project"}], "energy_above_that_mixture_meV_per_atom": 2}, "structure": {"cell": {"a": 3.48, "b": 4.754, "c": 7.639}, "sites": [["Cr", "1a", 0, 0, 0], ["Cr", "1d", 0.5, 0.5, 0.2654], ["S", "1b", 0, 0.5, 0.0524], ["S", "1c", 0.5, 0, 0.2136], ["Br", "1b", 0, 0.5, 0.4993], ["Cl", "1c", 0.5, 0, 0.7889]], "relaxed_in": "r²SCAN+rVV10", "before_relaxation": {"source": "a calculated one from the Materials Project", "space_group": "Pmm2", "cell": {"a": 3.504, "b": 4.75, "c": 8.173}, "sites": [["Cr", "1a", 0, 0, 0], ["Cr", "1d", 0.5, 0.5, 0.2566], ["S", "1b", 0, 0.5, 0.0584], ["S", "1c", 0.5, 0, 0.1992], ["Br", "1b", 0, 0.5, 0.4769], ["Cl", "1c", 0.5, 0, 0.8015]]}}, "notes_on_the_results": {"notes": ["Through its 4 S and 2 Cl, Cr1 shares edges with 6 Cr, and corners with 2 Cr (Cr–S–Cr 161°). Through its 4 S and 2 Br, Cr2 shares edges with 6 Cr, and corners with 2 Cr (Cr–S–Cr 161°).", "The strongest bonds, judged by their lengths, form layers, and the shortest contact between those is Br–Cl at 3.68 Å.", "The formation energy is relative to antiferromagnetic bcc Cr, orthorhombic S₈, solid Br₂ and Cl₂ molecules.", "The magnetic order is undecided, since the lowest states are too close to rank with confidence.", "The gap depends on the order: in r²SCAN+rVV10 and on the same k-points, another state, with opposed spins and no net moment, has a gap that is 0.13 eV wider.", "The band gap is direct, at the zone-boundary point k = (0, 0, 0.5). Both edges of the gap belong to the majority spin. The conduction bands are as low at the zone-boundary point k = (0.5, 0, 0), to within 0.01 eV. Here k is in the reciprocal axes of the conventional cell."]}, "run_times": {"relaxation_and_ground_state": ["r²SCAN+rVV10 single point, 9 runs: from 9 s (6 atoms, 160 k-points, spin-polarised, light settings) to 58 s (6 atoms, 384 k-points, spin-polarised) on 4 vCPUs, summing to 4.0 min.", "r²SCAN+rVV10 single point, 5 runs (spin-polarised, light settings): from 5 s (12 atoms, 72 k-points) to 8 s (24 atoms, 40 k-points) on 16 vCPUs (AMD EPYC), summing to 30 s.", "r²SCAN+rVV10 relaxation (6 atoms, 60 k-points, spin-polarised, 8 steps): 40 s on 4 vCPUs (Intel Xeon).", "r²SCAN+rVV10 relaxation, 4 runs (spin-polarised): from 7 s (6 atoms, 140 k-points, 3 steps) to 13 s (12 atoms, 160 k-points, 2 steps) on 16 vCPUs, summing to 42 s.", "r²SCAN+rVV10 single point with band energies (6 atoms, 320 k-points, bands at 193 k-points, spin-polarised): 11 s on 16 vCPUs (AMD EPYC).", "r²SCAN+rVV10 single point with band energies, 2 runs (6 atoms, 320 k-points, spin-polarised): 32 s (bands at 5 k-points) and 34 s (bands at 29 k-points) on 4 vCPUs (Intel Xeon).", "Together these used 45 vCPU-minutes."]}}